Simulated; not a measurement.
{"formula": "CrFeRu2", "space_group": "Amm2", "property": "Mössbauer parameters", "of": {"nucleus": "99Ru"}, "method": {"name": "r²SCAN", "program": "dft", "known_error": "In our tests its isomer shifts missed 11 measured ones by 0.06 mm/s on average, of a range of 1.9."}, "notes": ["The parameters are for atoms at rest. Velocities are for the γ ray of 89.4 keV. The coupling is eQVzz, for the excited level's tabulated quadrupole moment Q of +231 mb (Stone, IAEA, INDC(NDS)-0833, 2021). A site's number counts its element's sites in the structure's order.", "The hyperfine field rests on the calculated magnetic order, leaves out its orbital and dipolar parts, which can be as large, and isn't given as a value. In our tests on two oxides, with parallel spins, it was 0.9 and 2.9 times the measured one.", "The isomer shift is against Ru metal, from the density at the nucleus by a straight line that is fitted to the measured shifts of 11 sites. Four of those are complex ions, which we calculated in salts of our own choice. We haven't compared this nucleus's calculated couplings with measured ones.", "The gradients are those of the magnetic state, whose order, uneven filling of the orbitals or slight distortion can give a site a gradient or an asymmetry that the structure's symmetry forbids.", "The remaining notes are on the crystal's structure and ground state.", "r²SCAN puts the magnetic metals Cr, Fe and Co too low in energy beside many of their compounds, so one that has been made can seem unstable, most of all where that element is among its competing phases.", "r²SCAN can give a metal moments that are too large, or that the real one lacks, and can choose the wrong order."], "caution": "The crystal's structure or ground state is in some doubt; see the notes after the results.", "structure": {"cell": {"a": 4.035, "b": 2.648, "c": 9.687}, "sites": [["Cr", "2a", 0, 0, 0], ["Fe", "2b", 0.5, 0, 0.1297], ["Ru", "2a", 0, 0, 0.7432], ["Ru", "2b", 0.5, 0, 0.3894]], "relaxed_in": "r²SCAN", "starting_structure": "a calculated one from the Alexandria database"}, "values": {"sites": {"Ru1": {"isomer_shift_mm_per_s": -0.01, "quadrupole_coupling_mm_per_s": -0.14, "Vzz_1e21_V_per_m2": -1.82, "asymmetry": 0.68, "Vzz_axis": "at 78° to its shortest bond (to Cr)", "contact_hyperfine_field_T": null}, "Ru2": {"isomer_shift_mm_per_s": 0.0, "quadrupole_coupling_mm_per_s": 0.13, "Vzz_1e21_V_per_m2": 1.67, "asymmetry": 0.39, "Vzz_axis": "towards a neighbouring Fe", "contact_hyperfine_field_T": null}}, "mean_isomer_shift_mm_per_s": -0.01}, "ground_state": {"method": "r²SCAN", "program": "dft", "energy_above_hull_meV_per_atom": 166, "magnetic_order": "antiferromagnetic"}, "notes_on_the_results": {"notes": ["At Ru1 the calculation gives a contact hyperfine field of size 4.7 T.", "At Ru2 the calculation gives a contact hyperfine field of size 4.1 T.", "By Löwdin's projections, Ru1's d orbitals hold 7.35 electrons, and dxy + dx²−y² − (dxz + dyz)/2 − dz² is +0.08, with z along the axis of Vzz; Ru2's d orbitals hold 7.34 electrons, and dxy + dx²−y² − (dxz + dyz)/2 − dz² is −0.01, with z along the axis of Vzz. These counts move charge from anions to cations, so they compare only between sites with like neighbours, and to about 0.03 electron. A positive imbalance makes Vzz more positive, but uneven p orbitals, which aren't counted, often outweigh it.", "The remaining notes are on the crystal's structure and ground state.", "Another structure of this formula, one built by analogy in space group Fm-3m, lies 57 meV per atom below the crystal.", "In its magnetic order, a distortion strains the crystal by up to 0.7% and shifts atoms by up to 0.02 Å, which is averaged out in the structure that is given."]}, "run_times": {"this_property": ["r²SCAN single point with electric field gradients, 2 runs (8 atoms, spin-polarised): 2.2 min (1,760 k-points) and 3.1 min (3,640 k-points) on 16 vCPUs (Intel Xeon).", "r²SCAN single point (8 atoms, 864 k-points, spin-polarised): 80 s on 16 vCPUs (Intel Xeon).", "Together these used 1.8 vCPU-hours."]}}